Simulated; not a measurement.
{"formula": "Hf3Ir2In3", "space_group": "P-62m", "property": "plasma frequency and Fermi velocity", "method": {"name": "r²SCAN", "program": "The DFT code and BoltzTraP2 26.3.1", "known_error": "In our tests on 28 metals, its plasma frequencies missed the measured ones by 13% in the median and were mostly too high, most of all in the magnets Fe and FeSn, at 1.7 and 2.6 times the measured."}, "notes": ["BoltzTraP2 interpolated the bands from 285 irreducible k-points. The sums over the Fermi surface are at 300 K, without spin–orbit coupling. The plasma frequency is Drude's, unscreened. All electrons are taken to have one mean free path λ, which isn't calculated. Correlations that make electrons heavier are left out."], "values": {"plasma_frequency_eV": 3.21, "rms_fermi_velocity_1e5_m_per_s": 5.12, "resistivity_times_mean_free_path_1e-16_ohm_m2": 26.7, "lowest_plasma_frequency_eV": 2.08, "highest_plasma_frequency_eV": 4.72, "resistivity_times_mean_free_path_along_best_axis_1e-16_ohm_m2": 13.3, "resistivity_times_mean_free_path_along_worst_axis_1e-16_ohm_m2": 53.7}, "structure": {"cell": {"a": 7.505, "c": 3.231}, "sites": [["Hf", "3f", 0.421, 0, 0], ["Ir", "2d", "1/3", "2/3", 0.5], ["In", "3g", 0.769, 0, 0.5]], "relaxed_in": "r²SCAN", "starting_structure": "a calculated one from the Open Quantum Materials Database"}, "ground_state": {"method": "r²SCAN", "program": "dft", "energy_above_hull_meV_per_atom": 0, "magnetic_order": "none"}, "notes_on_the_results": {"notes": ["The plasma frequency is 2.08 eV in the ab plane and 4.72 along c, with a root mean square of 3.21. On their own k-mesh, these sums have 0.30 states per eV and atom at the Fermi level.", "The resistivity times λ is 53.7 × 10⁻¹⁶ Ω m² in the ab plane and 13.3 along c, with a harmonic mean of 26.7."]}, "run_times": {"this_property": ["r²SCAN single point with band energies, 2 runs (8 atoms, 324 k-points): 28 s (bands at 56 k-points) and 36 s (bands at 132 k-points) on 4 vCPUs (AMD EPYC).", "r²SCAN single point with band energies, 3 runs (8 atoms, 324 k-points): from 18 s to 26 s (both of those: bands at 320 k-points) on 16 vCPUs (AMD EPYC), summing to 63 s.", "BoltzTraP2, band interpolation and Boltzmann transport, 3 runs (8 atoms, 5 bands): from 4 s (56 irreducible k-points) to 5 s (132 irreducible k-points) on 4 vCPUs (AMD EPYC), summing to 13 s.", "Together these used 22 vCPU-minutes."]}}